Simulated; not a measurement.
{"subject": "Segregation of Ta in place of W to the (112)[1-10] symmetric tilt boundary of WSi2 (C11b)", "series": ["Guests in place of W at the (112)[1-10] symmetric tilt boundary of WSi2 (C11b), in which the guest changes", "Ta in place of W at the grain boundaries of WSi2 (C11b), in which the boundary changes"], "method": "Plane-wave PAW r²SCAN, at a cutoff of 330 eV, with no spin–orbit coupling, zero-point energy or entropy. The periodic cell has 168 sites and one guest for every 0.82 nm² of the boundary, 9.1 Å from its images. Its size is fixed, and its second boundary, whose atoms are held, is 14.1 Å away. The learned potential PET-MAD proposed forms at the boundary from 20 starts. r²SCAN relaxed 2 of those forms, mostly the likeliest to be lowest. The perfect crystal, in a cell of 81 sites, was searched likewise. Throughout, the perfect crystal included, the guest replaces one W atom. It may prefer another sort of site, which isn't compared here. A guest beside a vacancy wasn't tried, and a large one may lie lower there. Relaxations ran to 0.015 eV/Å, looser than the program's default, on 5 k-points with a Gaussian smearing of 0.25 eV. Each energy is a single point on 24 k-points, at a smearing of 0.15 eV, with a search for lower electronic states, extrapolated to no smearing. In those the program solves a few k-points and interpolates to the rest, which isn't its default, and the search's trials take a coarser mesh. The other cells' meshes are about as dense. The other methods are such single points on r²SCAN's lowest structures, scaled to their own volume of WSi2: PBEsol (330 eV, lengths × 0.9988) and RPBE (330 eV, lengths × 1.011). Neighbours are an element's atoms up to 1.25 times as far as its nearest. A Bader charge is left out where the program warned that the basins are ill-defined. A segregation energy is a form's energy less that of the guest's lowest form in the perfect crystal, so a negative one means that the boundary binds it. The perfect crystal's lowest form was also relaxed in r²SCAN in a cell of 432 sites. That changes its lowest energy by -0.05 eV in r²SCAN, -0.04 eV in PBEsol and -0.04 eV in RPBE, and the segregation energies count from there. Whether the guest would dissolve or precipitate isn't tested.", "known_errors": "In our tests on 6 cases in conducting compounds, twice the area moved the lowest segregation energy by 0.03 eV on average (3% of the mean size, and at most 0.05 eV), and the change in the work of separation by 0.02 eV on average (2% of the mean size, and at most 0.03 eV). Harder searches on other potentials found a form over 0.05 eV lower, in the bulk or at the boundary, in 1 of 20 random cases, and on the faces in 1 of 20. The wider cells were of NiAl, RuAl and TiN, the searches were in those, ZrN and TaN, and neither had a silicide or an antisite. In MoSi2 and WSi2 a defect's energy can converge slowly with the cell's size. So a weak binding's sign may differ at a lower coverage. ", "lab_check": "Too few measurements could be compared to pass or fail our segregation energies in conducting compounds. Against the only one, a loosely measured free energy in NiAl, r²SCAN bound the guest too strongly, by 438% of the measured size.", "clean_boundary": {"method": "r²SCAN", "crystal": "C11b", "disorientation_deg": 60.27, "energy_J_m2": 1.663, "excess_volume_A": 0.39, "work_of_separation_J_m2": 3.43, "roomiest_hole_radius_A": 2.3, "roomiest_hole_radius_in_the_bulk_A": 1.74, "repeat_in_coincidence_cells": 1, "found_by": "A search of 8,055 trials on interatomic potentials, ranked by the learned PET-MAD, varied the grains' slide, the boundary's number of atoms and its repeat, at the crystal's composition. r²SCAN relaxed the lowest candidates, and this is the lowest of those that ended soundly, or the simplest that ties with it. Another form lies within 3% of its energy."}, "in_the_perfect_crystal": [{"form": "in place of W", "r²SCAN": {"site_without_the_guest": {"neighbours": "10 Si at a mean 2.61 Å and 4 W at a mean 3.21 Å", "Voronoi_volume_A3": 13.4}, "guest_to_neighbours_A": {"Si": [2.61, 2.61, 2.62, 2.62, 2.62, 2.62, 2.62, 2.62, 2.62, 2.62], "W": [3.22, 3.22, 3.22, 3.22]}, "guest_Voronoi_volume_A3": 13.5, "largest_move_of_the_host_A": 0.01, "guest_Bader_charge_e": 0.81}}], "at_the_boundary": [{"form": "in place of W, on the plane (the roomiest site)", "such_places_per_nm2": 4.88, "r²SCAN": {"site_without_the_guest": {"neighbours": "10 Si at a mean 2.69 Å and 4 W at a mean 3.38 Å", "Voronoi_volume_A3": 15.7}, "guest_to_neighbours_A": {"Si": [2.6, 2.6, 2.68, 2.68, 2.74, 2.74, 2.74, 2.74, 2.78, 2.78], "W": [3.39, 3.39, 3.39, 3.39]}, "guest_Voronoi_volume_A3": 15.9, "largest_move_of_the_host_A": 0.03, "segregation_energy_eV": -0.66}}, {"form": "in place of W, 2.2 Å from the plane (the tightest site)", "such_places_per_nm2": 9.75, "r²SCAN": {"site_without_the_guest": {"neighbours": "9 Si at a mean 2.59 Å and 4 W at a mean 3.27 Å", "Voronoi_volume_A3": 14.6}, "guest_to_neighbours_A": {"Si": [2.48, 2.56, 2.6, 2.62, 2.62, 2.64, 2.64, 2.64, 2.65], "W": [3.2, 3.2, 3.37, 3.37]}, "guest_Voronoi_volume_A3": 14.9, "largest_move_of_the_host_A": 0.04, "segregation_energy_eV": 0.03}}], "lowest_form": {"segregation_energy_eV": {"r²SCAN": -0.66, "PBEsol": -0.6, "RPBE": -0.58}, "agreement": "The methods agree on the sign. In r²SCAN, PBEsol and RPBE the boundary binds the guest. They span 0.08 eV, or 12% of the largest."}, "cohesion": {"method": "The cell is parted at the weakest cut that was found for the clean boundary (others may be as weak) by 13 Å of vacuum, with a dipole correction, and relaxed. The change in the work of separation is the guest's energy on the faces less that in its lowest form at the boundary (Rice and Wang's measure), so a positive one strengthens it and a negative one embrittles it. This is ideal brittle parting, with no plasticity, and it matters only as far as the guest gathers there. r²SCAN relaxed 2 of the potential's forms on the faces.", "lab_check": "Too few measurements could be compared to pass or fail our changes to cohesion in conducting compounds. r²SCAN had the right sign for 0 of 2 guests that mechanical tests find to strengthen NiAl's boundaries, or for 2 of 2 with the guest left where the cut finds it. No other compound was checked.", "with_the_guest_in_its_lowest_form_on_or_just_under_either_face": {"form": "in place of W, 0.8 Å beneath the outermost plane of a face that ends in Si, though open to the vacuum", "r²SCAN": {"site_without_the_guest": {"neighbours": "7 Si at a mean 2.55 Å and 2 W at a mean 3.15 Å"}, "guest_to_neighbours_A": {"Si": [2.54, 2.55, 2.55, 2.6, 2.62, 2.68, 2.68], "W": [3.17, 3.17]}, "largest_move_of_the_host_A": 0.09, "guest_Bader_charge_e": 1.02, "change_in_work_function_eV": 0.0, "segregation_energy_eV": -0.2}, "change_in_work_of_separation_eV_per_guest": {"r²SCAN": 0.46, "PBEsol": 0.43, "RPBE": 0.41}, "at_this_coverage": {"r²SCAN": {"J_m2": 0.09, "percent_of_the_clean_work": 2.6}}, "agreement": "The methods agree on the sign. In r²SCAN, PBEsol and RPBE it raises the work of separation of the boundary. They span 0.05 eV, or 11% of the largest."}, "with_the_guest_left_where_that_cut_finds_it": "the same form"}, "structure": {"about": "The lowest form at the boundary, relaxed in r²SCAN, in Å, from the guest outwards. The boundary is normal to z.", "cell": [[9.084, 0.0, 0.0], [4.542, 9.029, 0.0], [0.0, 0.0, 28.266]], "atoms": "Ta 0.00 0.00 0.00; Si 0.00 -2.22 1.35; Si 0.00 -2.22 -1.35; Si 0.00 2.32 -1.35; Si 0.00 2.32 1.35; Si -2.28 1.03 1.12; Si -2.28 1.03 -1.12; Si 2.28 1.03 -1.12; Si 2.28 1.03 1.12; Si 0.00 -0.02 -2.78; Si 0.00 -0.02 2.78; W -2.27 -1.17 -2.23; W -2.27 -1.17 2.23; W 2.27 -1.17 -2.23; W 2.27 -1.17 2.23; Si -2.27 -3.48 1.12; Si -2.27 -3.48 -1.12; Si 2.27 -3.48 -1.12; Si 2.27 -3.48 1.12; Si -2.27 1.09 -3.56; Si -2.27 1.09 3.56; Si 2.27 1.09 -3.56; Si 2.27 1.09 3.56; W 4.54 0.02 0.00; W -2.27 3.35 -2.22; W -2.27 3.35 2.22; W 2.27 3.35 -2.22; W 2.27 3.35 2.22; W 0.00 2.22 -4.12; W 0.00 2.22 4.12; W 0.00 -2.30 -4.11; W 0.00 -2.30 4.11; Si -4.54 -2.20 1.34; Si -4.54 -2.20 -1.34; Si 4.54 2.30 -1.34; Si 4.54 2.31 1.34; Si 0.00 4.49 -2.77; Si 0.00 4.49 2.77; Si -4.54 -0.02 -2.77; Si -4.54 -0.02 2.77; Si -2.27 -1.17 -4.77; Si -2.27 -1.17 4.77; Si 2.27 -1.17 -4.77; Si 2.27 -1.17 4.77; Si 0.00 -0.03 -5.43; Si 0.00 -0.03 5.43; Si -2.27 -3.43 -3.56; Si -2.27 -3.43 3.56; Si 2.27 -3.43 -3.56; Si 2.27 -3.43 3.56; Si -2.27 3.34 -4.77; Si -2.27 3.34 4.77; Si 2.27 3.34 -4.77; Si 2.27 3.34 4.77; W -4.54 -4.49 0.00; W 4.54 4.51 0.00; W 4.54 2.22 -4.11; W 4.54 2.22 4.11; W -4.54 -2.29 -4.11; W -4.54 -2.29 4.11; W -2.27 1.08 -6.11; W -2.27 1.08 6.11; W 2.27 1.08 -6.11; W 2.27 1.08 6.11; Si 4.54 4.49 -2.77; Si 4.54 4.49 2.77; Si 0.00 4.48 -5.43; Si 0.00 4.48 5.43; Si -4.54 -0.03 -5.43; Si -4.54 -0.03 5.43; Si 0.00 2.21 -6.72; Si 0.00 2.21 6.72; Si 0.00 -2.31 -6.72; Si 0.00 -2.31 6.72; W -2.27 -3.43 -6.11; W -2.27 -3.43 6.11; W 2.27 -3.43 -6.11; W 2.27 -3.43 6.11; Si -2.27 -1.17 -7.42; Si -2.27 -1.17 7.42; Si 2.27 -1.17 -7.42; Si 2.27 -1.17 7.42; W 0.00 -0.05 -8.03; W 0.00 -0.05 8.03; Si 4.54 4.48 -5.43; Si 4.54 4.48 5.43; Si 4.54 2.21 -6.72; Si 4.54 2.21 6.72; Si -4.54 -2.31 -6.72; Si -4.54 -2.31 6.72; Si -2.27 3.34 -7.42; Si -2.27 3.34 7.42; Si 2.27 3.34 -7.42; Si 2.27 3.34 7.42; Si -2.27 1.06 -8.71; Si -2.27 1.06 8.71; Si 2.27 1.06 -8.71; Si 2.27 1.06 8.71; W 0.00 4.46 -8.04; W 0.00 4.46 8.04; W -4.54 -0.05 -8.03; W -4.54 -0.05 8.03; Si 0.00 2.20 -9.38; Si 0.00 2.20 9.38; Si -2.27 -3.45 -8.71; Si -2.27 -3.45 8.71; Si 2.27 -3.45 -8.71; Si 2.27 -3.45 8.71; Si 0.00 -2.31 -9.38; Si 0.00 -2.31 9.38; W 4.54 4.46 -8.03; W 4.54 4.46 8.03; W -2.27 -1.19 -10.04; W -2.27 -1.19 10.04; W 2.27 -1.19 -10.04; W 2.27 -1.19 10.04; Si 0.00 -0.05 -10.58; Si 0.00 -0.05 10.58; Si 4.54 2.20 -9.38; Si 4.54 2.20 9.38; Si -4.54 -2.31 9.38; Si -4.54 -2.31 -9.38; W -2.27 3.33 -10.04; W -2.27 3.33 10.04; W 2.27 3.33 -10.04; W 2.27 3.33 10.04; Si 0.00 4.46 -10.58; Si 0.00 4.46 10.58; Si -4.54 -0.05 -10.58; Si -4.54 -0.05 10.58; Si -2.27 1.06 11.37; Si -2.27 1.06 -11.37; Si 2.27 1.06 11.37; Si 2.27 1.06 -11.37; Si -2.27 -3.46 11.37; Si -2.27 -3.46 -11.37; Si 2.27 -3.46 11.37; Si 2.27 -3.46 -11.37; W 0.00 2.20 -11.92; W 0.00 2.20 11.92; W 0.00 -2.32 -11.92; W 0.00 -2.32 11.92; Si 4.54 4.46 -10.58; Si 4.54 4.46 10.58; W 4.54 2.20 -11.92; W 4.54 2.20 11.92; W -4.54 -2.32 -11.92; W -4.54 -2.32 11.92; Si 0.00 0.00 -13.01; Si 0.00 0.00 13.01; Si -2.27 -1.28 -12.79; Si -2.27 -1.28 12.79; Si 2.27 -1.28 -12.79; Si 2.27 -1.28 12.79; Si -2.27 3.24 -12.79; Si -2.27 3.24 12.79; Si 2.27 3.24 -12.79; Si 2.27 3.24 12.79; Si 0.00 4.51 -13.01; Si 0.00 4.51 13.01; Si -4.54 0.00 -13.01; Si -4.54 0.00 13.01; W -2.27 1.02 14.13; W 2.27 1.02 14.13; Si 4.54 4.51 -13.01; Si 4.54 4.51 13.01; W -2.27 -3.50 14.13; W 2.27 -3.50 14.13"}, "run_times": ["relaxations with the learned potential PET-MAD, which propose the guest's sites, 3 runs (81 to 168 atoms): 67 to 131 s each on 16 vCPUs (AMD EPYC).", "r²SCAN relaxation, 11 runs (81 to 168 atoms): 41 to 473 s each on 8 vCPUs (AMD EPYC, Intel Xeon).", "r²SCAN single point, with a search for lower electronic states, in the DFT code, 4 runs (81 atoms): 193 to 264 s each on 8 vCPUs (AMD EPYC).", "PBEsol stresses of the perfect crystal, for its lattice, in the DFT code (3 atoms): 22 s on 16 vCPUs (AMD EPYC).", "PBEsol single point, with a search for lower electronic states, in the DFT code, 4 runs (81 atoms): 85 to 115 s each on 8 vCPUs (AMD EPYC).", "RPBE stresses of the perfect crystal, for its lattice, in the DFT code (3 atoms): 25 s on 16 vCPUs (AMD EPYC).", "RPBE single point, with a search for lower electronic states, in the DFT code, 4 runs (81 atoms): 89 to 165 s each on 8 vCPUs (AMD EPYC).", "r²SCAN single point, with a search for lower electronic states, in the DFT code, 4 runs (168 to 432 atoms): 44 to 53 s each on one H100.", "r²SCAN single point, with a search for lower electronic states, in the DFT code, 3 runs (168 atoms): 435 to 860 s each on 16 vCPUs (AMD EPYC, AMD EPYC 9755, Intel Xeon).", "PBEsol single point, with a search for lower electronic states, in the DFT code, 2 runs (168 atoms): 398 to 413 s each on 16 vCPUs (AMD EPYC, AMD EPYC 9755).", "PBEsol single point, with a search for lower electronic states, in the DFT code, 2 runs (168 atoms): 26 to 46 s each on one H200.", "RPBE single point, with a search for lower electronic states, in the DFT code, 2 runs (168 atoms): 330 to 599 s each on 16 vCPUs (Intel Xeon, Intel Xeon 6975P-C).", "RPBE single point, with a search for lower electronic states, in the DFT code (168 atoms): 21 s on one H200.", "RPBE single point, with a search for lower electronic states, in the DFT code, 3 runs (168 to 432 atoms): 27 to 39 s each on one H100.", "r²SCAN relaxation (432 atoms): 13 s on one H100.", "PBEsol single point, with a search for lower electronic states, in the DFT code, 2 runs (432 atoms): 28 to 29 s each on one H100."]}